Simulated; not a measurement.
{"formula": "Rb2MgTe2", "space_group": "Ibam", "property": "spin–orbit splittings at the band edges", "method": {"name": "r²SCAN with spin–orbit coupling", "program": "dft", "known_error": "In our tests on 11 semiconductors with no atom heavier than tellurium, r²SCAN's split-off energies were typically 5% under the measured ones (in Carrier and Wei, arXiv:cond-mat/0403409), while its gaps are usually too narrow, and its spin splittings have had only one test against measurement (Sakano et al., arXiv:1205.3005)."}, "notes": ["The bands, and so the gap, were made self-consistent with spin–orbit coupling, with no atom moved.", "The crystal has an inversion, which with time reversal keeps every level twofold, so no band's spins are split.", "Coordinates of k are in the reciprocal axes of the conventional cell.", "The remaining notes are on the crystal's structure and ground state.", "The gap in r²SCAN+rVV10 is typically 20 to 30% too narrow, by our tests."], "values": {"r²SCAN_gap_without_the_coupling_eV": 2.86, "r²SCAN_gap_with_the_coupling_eV": 2.83, "valence_top_at": "zone-boundary point k = (0, 1, 0)", "conduction_bottom_at": "Γ", "valence_spin_splitting_meV": 0, "valence_spin_splitting_coefficient_α_eV_Å": 0, "conduction_spin_splitting_meV": 0, "conduction_spin_splitting_coefficient_α_eV_Å": 0}, "structure": {"cell": {"a": 7.701, "b": 14.654, "c": 7.117}, "sites": [["Rb", "8j", 0.1701, 0.355, 0], ["Mg", "4a", 0, 0, 0.25], ["Te", "8j", 0.1963, 0.1063, 0]], "relaxed_in": "r²SCAN+rVV10", "starting_structure": "a calculated one, made by putting other elements into a structure from the Materials Project or the Crystallography Open Database and relaxing it with the learned potential PET-OMat"}, "ground_state": {"method": "r²SCAN+rVV10", "program": "dft", "energy_above_hull_meV_per_atom": 0, "magnetic_order": "none"}, "notes_on_the_results": {"notes": ["Without the coupling, neither edge is a threefold level that lies clear of the other bands, so no split-off energy is given."]}, "run_times": {"this_property": ["r²SCAN single point, 2 runs (10 atoms): 7 s (32 k-points) and 17 s (96 k-points) on 4 vCPUs (Intel Xeon).", "r²SCAN single point with band energies, 2 runs (10 atoms, 32 k-points): 14 s (bands at 8 k-points) and 24 s (bands at 30 k-points) on 4 vCPUs (Intel Xeon).", "r²SCAN+SOC single point with band energies (10 atoms, 32 k-points, with a search for the band edges over many further k-points): 9 s on 16 vCPUs (AMD EPYC).", "Together these used 6.5 vCPU-minutes."]}}